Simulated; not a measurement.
{"series": "Capture at the levels of Ga_Hf–H_i in Hf₀.₅Zr₀.₅O₂ in hafnia's polar orthorhombic form, with Hf and Zr in alternate (001) planes", "what_changes": "the charge", "about": "These values are gathered from the members' own records, and the series may have further members that aren't given here. A pair of members is compared in the methods that have both. The methods disagree on it if two put it in opposite orders, each by more than any stated margin, and it's otherwise too close to tell if one is within that margin. Signs are counted likewise. A percentage is null where the mean size is within the margin. Agreement between methods doesn't show that they're right.", "quantities": [{"quantity": "the level above the valence band, in eV", "methods_and_checks": ["DFT, in supercells of 120 to 224 sites, with the screened hybrid HSE06, r²SCAN with 1/ε∞ of exact exchange (DD-r²SCAN), the middle-range hybrid HISS and plain r²SCAN. Each has its own band edges and its own curves, along the line between the two charges' minima. A small v is a vacancy. HSE06's levels passed their lab check, missing 55 measured ones, mostly in Si, Ge and GaN, by 0.13 eV on average (10% of the gap), while HISS's and r²SCAN's failed it. HSE06's differences within a host missed by 0.14 eV, nearly their own mean size, its only three in oxides were about 0.4 eV too shallow, and no gate oxide or silicon nitride was checked."], "members": [{"member": "(+1/0)", "note": "Its own record has further notes. It's outside the gap in r²SCAN. The search for starts, in HSE06 or r²SCAN, met a state well under its own lowest Ga_Hf–H_i(+1), at this charge or another, in which the host had rearranged further or another defect had formed. That state wasn't taken as a start.", "HSE06": 0.57, "DD-r²SCAN": 0.93, "HISS": 1.05, "r²SCAN": -0.07}, {"member": "(-1/-2)", "note": "-1 is never the stable charge. Its own record has further notes.", "HSE06": 3.42, "DD-r²SCAN": 3.74, "HISS": 4.02, "r²SCAN": 2.57}], "agreement": {"margin": 0.03, "all methods": {"on_each_pair's_order": {"disagree": 0}}, "DD-r²SCAN against HSE06": {"on_each_member's_sign": {"disagree": 0}, "on_each_pair's_order": {"disagree": 0}, "mean_difference": 0.34, "mean_absolute_difference_as_percent_of_the_mean_size": 17.0}, "HISS against HSE06": {"on_each_member's_sign": {"disagree": 0}, "on_each_pair's_order": {"disagree": 0}, "mean_difference": 0.54, "mean_absolute_difference_as_percent_of_the_mean_size": 27.1, "mean_absolute_difference_in_changes_between_members_as_percent_of_their_mean_size": 4.2}, "r²SCAN against HSE06": {"on_each_pair's_order": {"disagree": 0}, "mean_difference": -0.745, "mean_absolute_difference_as_percent_of_the_mean_size": 37.3, "mean_absolute_difference_in_changes_between_members_as_percent_of_their_mean_size": 7.4}}}, {"quantity": "the mean of the two charges' relaxation energies, in eV", "methods_and_checks": ["DFT, in supercells of 120 to 224 sites, with the screened hybrid HSE06, r²SCAN with 1/ε∞ of exact exchange (DD-r²SCAN), the middle-range hybrid HISS and plain r²SCAN. Each has its own band edges and its own curves, along the line between the two charges' minima. A small v is a vacancy. These missed their lab check: 20 in HSE06, mostly in GaN, were too large by 0.17 eV on average (53% of their mean), as an offset and not a factor, though changes within a host were good to 28%."], "members": [{"member": "(+1/0)", "note": "Its own record has further notes. HSE06's, DD-r²SCAN's, HISS's and r²SCAN's rest on an extended curve.", "HSE06": 1.43, "DD-r²SCAN": 1.45, "HISS": 1.51}, {"member": "(-1/-2)", "note": "-1 is never the stable charge. Its own record has further notes.", "HSE06": 2.36, "DD-r²SCAN": 2.48, "HISS": 2.66, "r²SCAN": 2.11}]}, {"quantity": "the classical barrier to capturing an electron, in eV, where the level is in the gap and the curves give one under 2.5", "methods_and_checks": ["DFT, in supercells of 120 to 224 sites, with the screened hybrid HSE06, r²SCAN with 1/ε∞ of exact exchange (DD-r²SCAN), the middle-range hybrid HISS and plain r²SCAN. Each has its own band edges and its own curves, along the line between the two charges' minima. A small v is a vacancy. These missed their lab check: half of 16 in HSE06 were 0.12 to 2.3 eV where the measured activation energy is under 0.09, so a high one doesn't show that the real capture is slow."], "members": [{"member": "(+1/0)", "note": "Its own record has further notes."}, {"member": "(-1/-2)", "note": "-1 is never the stable charge. Its own record has further notes.", "HSE06": 0.01, "DD-r²SCAN": 0.0, "HISS": 0.01, "r²SCAN": 0.04}]}, {"quantity": "the classical barrier to capturing a hole, in eV, where the level is in the gap and the curves give one under 2.5", "methods_and_checks": ["DFT, in supercells of 120 to 224 sites, with the screened hybrid HSE06, r²SCAN with 1/ε∞ of exact exchange (DD-r²SCAN), the middle-range hybrid HISS and plain r²SCAN. Each has its own band edges and its own curves, along the line between the two charges' minima. A small v is a vacancy. These missed their lab check: half of 16 in HSE06 were 0.12 to 2.3 eV where the measured activation energy is under 0.09, so a high one doesn't show that the real capture is slow."], "members": [{"member": "(+1/0)", "note": "Its own record has further notes. HSE06's, DD-r²SCAN's and HISS's rest on an extended curve.", "DD-r²SCAN": 0.03, "HISS": 0.03}, {"member": "(-1/-2)", "note": "-1 is never the stable charge. Its own record has further notes. HSE06's is not found, as the level stops moving."}]}]}